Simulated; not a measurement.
{"formula": "Zn2GaO2N", "space_group": "Cmc2_1", "property": "point defect", "of": {"defect": "F on O's site"}, "method": {"name": "r²SCAN supercell at one k-point, searched from several starting structures in PBEsol, relaxed in VASP, given its energies by single points in our DFT code, corrected for its size, and set against HSE06's band edges", "program": "VASP 6.6.1 for the supercells' structures, with our DFT code for their energies, our DFT code for the band edges and the permittivity, and pydefect 0.10.1 for the correction", "known_error": "Twenty donors' levels were 0.15 eV from measured ones on average, but the seven deeper than 0.1 eV were 0.4 off and the worst 1.4; formation energies were 0.5 eV off for Schottky and Frenkel pairs, nearly all in halides, and a like calculation of neutral oxygen vacancies was 0.8 eV off. All those tests but the oxygen vacancies' had VASP's energies for the supercells, and not our DFT code's. The cells weren't relaxed again in our DFT code, which would usually change the energies only slightly."}, "notes": ["Charges from +1 to −1 were calculated, in a supercell of 72 atoms whose images lie 9.6 Å apart. There, at one mean-value k-point, away from Γ, VASP relaxed eleven defect structures with PBEsol, and then, with r²SCAN, the best at each charge that the defect held. A relaxation stops, often at its first step in the second functional, once it is predicted to gain under 4 meV more in the first or 8 meV in the second, and that gain is counted. One that runs out of steps may have up to 50 meV left. The size correction (after Kumagai and Oba) uses a static permittivity of 9.2 to 10.6 by axis.", "The remaining notes are on the crystal's structure and ground state.", "The gap of an oxide of Zn, Cd, In or tetravalent Sn in r²SCAN is often half the real one."], "caution": "Some of these results are doubtful; see the notes after them.", "values": {"host_band_gap_eV": 2.64, "stable_charges": [1, 0], "transition_levels": [{"charges": "+1/0", "above_valence_band_eV": 2.61, "below_conduction_band_eV": 0.03, "kind": "shallow donor"}], "formation_energy_with_fermi_level_at_valence_band_top_eV": {"+1": -1.67, "0": 0.94}, "formation_energy_with_fermi_level_in_mid_gap_eV": -0.35, "growth_for_these_energies": {"chemical_potentials_from_elements_at_0_K_eV": {"F": -3.89, "O": -3.27}, "in_equilibrium_with": ["the phases into which the crystal would decompose, in its place", "elemental Zn", "solid ZnO from the Materials Project", "solid ZnGaON from our own calculations", "solid ZnF₂ from the Materials Project", "solid ZnGa₂O₄ from the Materials Project"]}}, "structure": {"cell": {"a": 9.607, "b": 5.59, "c": 5.229}, "sites": [["Zn", "8b", 0.1613, 0.1707, 0], ["Ga", "4a", 0, 0.3443, 0.4941], ["O", "8b", 0.1602, 0.1729, 0.6118], ["N", "4a", 0, 0.3433, 0.1331]], "relaxed_in": "r²SCAN", "starting_structure": "a calculated one from the Alexandria database"}, "ground_state": {"method": "r²SCAN", "program": "our DFT code", "energy_above_hull_meV_per_atom": 18, "magnetic_order": "none"}, "notes_on_the_results": {"notes": ["Aligned by the mean electrostatic potential, HSE06's valence-band top lies 0.74 eV below r²SCAN's, and its conduction-band bottom 0.33 eV above r²SCAN's, whose gap is 1.57 eV with the supercell's settings. Unless it is said below, a deep level stays put while those edges move, so its depth changes by that edge's shift.", "The formation energies and levels are from single points in our DFT code with r²SCAN, at the same k-point, on the structures that VASP relaxed: the perfect cell's and the defect's at charges of +1 and −1. The elements' energies are our DFT code's too, as the chemical potentials are. The structures, the spins, the orbitals that decide which states count and the band masses are VASP's. So are r²SCAN's own gap and band edges above.", "The level (+1/0) is shallow: no deeper state of its electron was found by a search that began in PBEsol, and a hydrogen-like model with a calculated band mass of 0.2 free-electron masses binds it by roughly 0.028 eV.", "At a charge of +1, it has 1 Ga at 2.02 Å and 3 Zn at 2.21 to 2.28 Å, where O had 1 Ga at 1.91 Å and 3 Zn at 2.02 Å.", "By these energies the crystal can't form from N₂ and O₂ at 1000 K and 1 bar (−1.03 eV for N and −1.10 eV for O), so, of the growths that its competing phases allow, the one that needs the least of those gases is taken, whether or not it is the best. These energies put the crystal 18 meV per atom above its competing phases of other formulas, which is within the functional's error, so it is taken as level with them, which narrows the chemical potentials' range or fixes them.", "At a charge of −1 the extra electrons spread widely from each of the search's usual starting structures that settled in PBEsol, whose conduction band lies too low. So four distorted starting structures were relaxed again at a k-point where that band lies 1.26 eV higher. The lowest structure that kept those electrons localised was relaxed in r²SCAN at the usual k-point, and kept them there too.", "With the Fermi level at the valence-band top, the formation energy is 5.30 eV at a charge of −1. By these runs that charge is never stable, and in a larger cell the defect may not keep it.", "With the Fermi level less than 1.67 eV above the valence-band top its energy is below zero, so it would form until it had pushed the Fermi level back.", "Only the nearest neighbours are listed, so longer bonds may be left out. HSE06 often makes so wide a gap too narrow, by a few tenths of an eV or, in the widest, by over 2 eV, so levels may lie further from one edge or both than is given, and one just inside the true gap may be missed. The edges' error also passes into the formation energies of charged states, and of those with a shallow or localised carrier."]}, "run_times": {"this_property": ["Our DFT code, r²SCAN single point, 4 runs: from 18 s (12 atoms, 72 k-points) to 44 s (72 atoms, 1 k-point, charged cell) on 4 vCPUs, summing to 2.0 min.", "Our DFT code, HSE06 single point (12 atoms, 64 k-points): 21 s on 16 vCPUs (AMD EPYC).", "Our DFT code, r²SCAN single point with band energies (12 atoms, 126 k-points, bands at 4 k-points): 10 s on 4 vCPUs (Intel Xeon Platinum 8375C).", "Our DFT code, r²SCAN DFPT Γ-point phonons, permittivity and Born charges with their ground state (12 atoms, 5×5×5 k-mesh, further k-points of its own for the field's response): 4.1 min on 4 vCPUs (Intel Xeon Platinum 8488C).", "pydefect, finite-size charge corrections, 11 runs: 2 to 3 s each on 4 vCPUs (AMD EPYC), summing to 27 s.", "Its runs, timed or not, include those on the perfect crystal, and any on an element, but not those behind its hull of competing phases."]}}